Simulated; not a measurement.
{"formula": "CaY2ZrO6", "space_group": "R3", "property": "point defect", "of": {"defect": "interstitial H"}, "method": {"name": "r²SCAN supercell at one k-point, searched from several starting structures in PBEsol, corrected for its size, and set against HSE06's band edges", "program": "VASP 6.6.1, with our DFT code for the band edges and the permittivity, and pydefect 0.10.1 for the correction", "known_error": "Hydrogen's levels were 0.07 eV from measured ones on average in eight semiconductors, though in wide gaps it came out deep where a shallow state is also seen; formation energies were 0.5 eV off for Schottky and Frenkel pairs, nearly all in halides, and a like calculation of neutral oxygen vacancies was 0.8 eV off."}, "notes": ["Charges from +1 to −1 were calculated, in a supercell of 60 atoms whose images lie 10.0 Å apart. There, at one mean-value k-point, away from Γ, VASP relaxed twelve defect structures with PBEsol, and then, with r²SCAN, the best at each charge that the defect held. A relaxation stops, often at its first step in the second functional, once it is predicted to gain under 4 meV more in the first or 8 meV in the second, and that gain is counted. One that runs out of steps may have up to 50 meV left. The size correction (after Kumagai and Oba) uses a static permittivity of 14.8 to 15.3 by axis.", "Only its likeliest places were calculated, so a lower one may have been missed. Only the nearest neighbours are listed, so longer bonds may be left out. HSE06 often makes so wide a gap too narrow, by a few tenths of an eV or, in the widest, by over 2 eV, so levels may lie further from one edge or both than is given, and one just inside the true gap may be missed. The edges' error also passes into the formation energies of charged states, and of those with a shallow or localised carrier.", "The remaining notes are on the crystal's structure and ground state.", "The gap in r²SCAN is typically 20 to 30% too narrow, by our tests."], "structure": {"cell": {"a": 5.707, "c": 14.949}, "sites": [["Ca", "3a", 0, 0, 0], ["Y", "3a", 0, 0, 0.2188], ["Y", "3a", 0, 0, 0.7207], ["Zr", "3a", 0, 0, 0.5086], ["O", "9b", 0.01, 0.3697, 0.7807], ["O", "9b", 0.0586, 0.6748, 0.2741]], "relaxed_in": "r²SCAN", "starting_structure": "a calculated one from the Alexandria database"}, "values": {"host_band_gap_eV": 6.23, "stable_charges": [1, -1], "transition_levels": [{"charges": "+1/-1", "above_valence_band_eV": 3.93, "below_conduction_band_eV": 2.3}], "formation_energy_with_fermi_level_at_valence_band_top_eV": {"+1": -2.05, "-1": 5.82}, "formation_energy_with_fermi_level_in_mid_gap_eV": 1.07, "growth_for_these_energies": {"favours_the_defect": "most", "chemical_potentials_from_elements_at_0_K_eV": {"H": -0.71}, "in_equilibrium_with": ["H₂ gas at 1000 K and 1 bar"]}}, "ground_state": {"method": "r²SCAN", "program": "our DFT code", "energy_above_hull_meV_per_atom": 43, "magnetic_order": "none"}, "notes_on_the_results": {"notes": ["Aligned by the mean electrostatic potential, HSE06's valence-band top lies 0.75 eV below r²SCAN's, and its conduction-band bottom 0.30 eV above r²SCAN's, whose gap is 5.17 eV with the supercell's settings. Unless it is said below, a deep level stays put while those edges move, so its depth changes by that edge's shift.", "The level (+1/−1) takes more than one electron at once (negative U), and there the charge 0 lies 1.26 eV higher.", "At a charge of +1, it has 1 O at 0.98 Å. At a charge of −1, it has 1 Zr at 1.93 Å and 1 Y at 2.09 Å.", "With the Fermi level at the valence-band top, the formation energy is 3.15 eV at a charge of 0. By these runs that charge is never stable.", "H₂ is taken as no richer than at 1000 K and 1 bar, and all else is at 0 K. Steam and hydrogen's other gaseous compounds are counted only as solids at 0 K, so in a crystal that hydrogen reduces easily the true formation energy is higher. With the Fermi level less than 2.05 eV above the valence-band top, or less than 0.41 eV below the conduction-band bottom, its energy is below zero, so it would form until it had pushed the Fermi level back."]}, "run_times": {"this_property": ["Our DFT code, r²SCAN single point (10 atoms, 4×4×4 k-mesh): 6 s on 4 vCPUs (AMD EPYC).", "Our DFT code, HSE06 single point with band energies (10 atoms, 50 k-points, bands at 6 k-points): 74 s on 16 vCPUs (AMD EPYC).", "Our DFT code, r²SCAN single point with band energies (10 atoms, 5×5×5 k-mesh, bands at 4 k-points): 5 s on 4 vCPUs (AMD EPYC).", "Our DFT code, r²SCAN DFPT Γ-point phonons, permittivity and Born charges with their ground state (10 atoms, 4×4×4 k-mesh, further k-points of its own for the field's response): 19 s on 16 vCPUs (AMD EPYC).", "pydefect, finite-size charge corrections, 12 runs: 2 to 3 s each on 4 vCPUs (AMD EPYC), summing to 25 s.", "Its runs, timed or not, include those on the perfect crystal, and any on an element, but not those behind its hull of competing phases."]}}